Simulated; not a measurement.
{"formula": "NaLaMgWO6", "space_group": "C2/m", "property": "Seebeck coefficient against doping and temperature", "of": {"carriers": "holes"}, "method": {"name": "Boltzmann equation at a constant relaxation time, on r²SCAN's bands with spin–orbit coupling", "program": "The DFT code and BoltzTraP2 26.3.1", "known_error": "In our only tests with gaps over 1 eV in r²SCAN, on three oxides and TiCoSb, whose gaps reach 2.2 eV, it fell short of all 14 measured coefficients, typically by a third."}, "notes": ["BoltzTraP2 interpolated the bands from 195 k-points that symmetry leaves distinct, and misses further points near the edges by about 1 meV.", "Each mass is that of one parabolic band with as many holes and the same conductivity or Seebeck coefficient.", "The values without an axis are for grains of all orientations side by side. In so low a symmetry the axes are the conductivity's principal ones, which are found anew at each doping and temperature.", "While one sign of carrier conducts, the coefficient depends on how the relaxation time changes with energy, and not on its length. The second set of values has scattering in proportion to the density of states, which in doped crystals missed measurements by more, nearly always falling short, and sometimes had the wrong sign.", "Doping only moves the Fermi level in the static crystal's bands, which is crude at 10²¹ per cm³. Phonon drag and polarons are left out, and whether the crystal can be so doped or so heated isn't calculated.", "The remaining notes are on the crystal's structure and ground state.", "In a wide-gap oxide of Ti, V, Nb, Ta, Mo or W, the gap in r²SCAN is typically 0 to 15% below the measured edge of absorption, by our tests."], "caution": "Some of these results are doubtful; see the notes after them.", "values": {"net_doping_per_cm3": [1e+18, 1e+19, 1e+20, 1e+21], "seebeck_coefficient_microvolt_per_K": {"300 K": [732, 534, 337, 151], "600 K": [805, 607, 409, 213], "900 K": [853, 654, 456, 261]}, "seebeck_coefficient_with_scattering_by_density_of_states_microvolt_per_K": {"300 K": [655, 457, 262, 95], "600 K": [760, 562, 364, 176], "900 K": [818, 620, 422, 230]}, "seebeck_coefficient_by_axis_microvolt_per_K": {"best conducting": {"300 K": [720, 522, 326, 144], "600 K": [804, 606, 408, 215], "900 K": [858, 659, 461, 267]}, "second": {"300 K": [728, 530, 333, 145], "600 K": [792, 594, 396, 203], "900 K": [857, 659, 461, 270]}, "third": {"300 K": [766, 567, 370, 175], "600 K": [824, 626, 427, 224], "900 K": [838, 640, 440, 236]}}, "conductivity_over_relaxation_time_1e18_per_ohm_m_s": {"300 K": [0.0068, 0.068, 0.67, 5.8], "600 K": [0.0044, 0.044, 0.43, 4.0], "900 K": [0.0034, 0.034, 0.34, 3.2]}, "conductivity_over_relaxation_time_by_axis_1e18_per_ohm_m_s": {"best conducting": {"300 K": [0.0092, 0.092, 0.9, 7.4], "600 K": [0.0056, 0.056, 0.55, 5.0], "900 K": [0.0044, 0.044, 0.43, 4.1]}, "second": {"300 K": [0.0074, 0.074, 0.73, 6.3], "600 K": [0.0044, 0.044, 0.44, 4.0], "900 K": [0.0033, 0.033, 0.33, 3.2]}, "third": {"300 K": [0.0039, 0.039, 0.39, 3.8], "600 K": [0.0031, 0.031, 0.31, 2.9], "900 K": [0.0024, 0.024, 0.24, 2.2]}}, "fermi_level_below_the_valence_band_top_eV": {"300 K": [-0.16, -0.1, -0.04, 0.03], "600 K": [-0.38, -0.26, -0.14, -0.01], "900 K": [-0.62, -0.44, -0.26, -0.08]}, "conductivity_mass_in_electron_masses": {"300 K": [4.1, 4.1, 4.2, 4.9], "600 K": [6.5, 6.5, 6.5, 7.1], "900 K": [8.4, 8.4, 8.4, 8.9]}, "seebeck_mass_in_electron_masses": {"300 K": [6.3, 6.3, 6.4, 6.2], "600 K": [5.6, 5.6, 5.6, 5.4], "900 K": [5.4, 5.4, 5.4, 5.3]}, "highest_power_factor_over_relaxation_time_1e10_W_per_m_K2_s": {"300 K": 14, "600 K": 18, "900 K": 22}, "doping_at_that_power_factor_per_cm3": {"300 K": 7e+20, "600 K": 1e+21, "900 K": 1e+21}, "seebeck_coefficient_at_that_power_factor_microvolt_per_K": {"300 K": 178, "600 K": 213, "900 K": 261}, "gap_of_these_bands_eV": 3.52}, "structure": {"cell": {"a": 7.768, "b": 7.857, "c": 7.874, "beta": 90.13}, "sites": [["Na", "4g", 0, 0.248, 0], ["La", "4h", 0, 0.2469, 0.5], ["Mg", "4i", 0.252, 0, 0.7547], ["W", "4i", 0.2486, 0, 0.2331], ["O", "4i", 0.0101, 0, 0.2062], ["O", "4i", 0.1969, 0, 0.4941], ["O", "4i", 0.3027, 0, 0.009], ["O", "4i", 0.4902, 0, 0.3083], ["O", "8j", 0.2517, 0.2406, 0.2671]], "relaxed_in": "r²SCAN", "starting_structure": "a measured one from the Crystallography Open Database"}, "ground_state": {"method": "r²SCAN", "program": "dft", "energy_above_hull_meV_per_atom": 0, "magnetic_order": "none"}, "notes_on_the_results": {"notes": ["The bands have a gap of 3.52 eV, against a gap of 3.56 eV without spin–orbit coupling. r²SCAN puts empty f bands too low and filled ones too high, so these results would be unreliable if the narrow f bands of La lay near a band edge, which this calculation doesn't tell.", "Within 0.3 eV of their top, the valence bands have maxima at a point near k = (0.01, 0.79, 0) (2 valleys), at the zone-boundary point k = (0, 0, 0.5) (one valley, shared by 2 bands, 0.15 eV lower), at a point near k = (0.4, 0.24, 0.08) (4 valleys, 0.17 eV lower), at the zone-boundary point k = (0, 1, 0) (one valley, 0.19 eV lower) and further off at other points. Here k is in the reciprocal axes of the conventional cell. Valleys with a barrier of under 15 meV between them count as one.", "The highest power factor is sought among the dopings of 10¹⁷ to 10²¹ per cm³ that give the coefficient the carriers' own sign, and leave the Fermi level within 0.5 eV of the gap. At 600 and 900 K it is still rising at one of those limits."]}, "run_times": {"this_property": ["r²SCAN+SOC single point with band energies (20 atoms, 32 k-points, bands at 48 k-points): 2.2 min on 4 vCPUs (Intel Xeon Platinum 8488C).", "r²SCAN+SOC single point with band energies (20 atoms, 32 k-points, bands at 187 k-points): 4 s on one H100 GPU.", "BoltzTraP2, band interpolation and Boltzmann transport (20 atoms, 19 bands, 195 irreducible k-points): 5 s on 4 vCPUs (Intel Xeon).", "BoltzTraP2, band interpolation and search for valleys (20 atoms, 19 bands, 195 irreducible k-points): 2 s on 4 vCPUs (Intel Xeon).", "Together these used 9.1 vCPU-minutes and 4 s of an H100."]}}